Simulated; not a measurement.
{"formula": "Co2TiGe", "space_group": "Fm-3m", "property": "orbital make-up of the electronic states", "method": {"name": "r²SCAN, with Löwdin's projections of the states", "program": "our DFT code", "known_error": "In our tests on 61 crystals, our DFT code and VASP agreed within 0.05 eV on a centre and 1 point on a share nine times in ten, but another choice of orbitals often changes a share by 10 to 60% of itself, and typically moves a centre by 0.1 eV, or by 0.3 for an early metal's d and 0.7 for a metal's p."}, "notes": ["Our DFT code projects the states on free atoms' orbitals, made orthogonal by Löwdin's method, and our own script averages over energy, so counts and shares are approximate.", "A shell's centre is the mean energy of the middle 80% of its filled states, over all its element's atoms, and its marks are the means around their 10% and 90% points. Its count includes its share of the bonds, so a formally empty shell has one too.", "Energies are from the Fermi level, and states are counted down to −12 eV, or −17 for Ti 3d, Ge 4s and Ge 4p. A shell may have gaps between its marks, so its centre is a mean and needn't be a level. Weight in a distant band can pull a mark far out, and the centre too.", "Densities of states are of both spins, and are converged to about 5%, except beside narrow peaks and in dips. Those at the Fermi level are averaged over about 0.1 eV, so beside a steep edge they take in its tail.", "The rest of the states lies in shells that aren't named, such as most elements' outer s, or in no orbital, as between the atoms. Most metals' empty p shells aren't projected on, so their neighbours' counts and shares take in part of that weight.", "The remaining notes are on the crystal's structure and ground state.", "r²SCAN can give a metal moments that are too large, or that the real one lacks, and can choose the wrong order."], "values": {"filled_shells": {"Co 3d": {"electrons_per_atom": 7.9, "centre_eV": -2.35, "lower_mark_eV": -4.2, "upper_mark_eV": -1.1}, "Ti 3d": {"electrons_per_atom": 3.0, "centre_eV": -2.68, "lower_mark_eV": -5.7, "upper_mark_eV": -0.8}, "Ge 4s": {"electrons_per_atom": 1.4, "centre_eV": -10.25, "lower_mark_eV": -11.3, "upper_mark_eV": -6.4}, "Ge 4p": {"electrons_per_atom": 3.3, "centre_eV": -4.54, "lower_mark_eV": -6.5, "upper_mark_eV": -1.5}}, "states_at_the_fermi_level_per_eV_per_atom": 0.2, "mean_states_per_eV_per_atom_in_ranges_from_the_fermi_level": {"−1.5 to 0 eV": 0.86, "−0.3 to 0 eV": 0.27, "0 to 0.3 eV": 0.16, "0 to 1.5 eV": 0.66}, "shares_at_the_fermi_level_percent": {"Ti 3d": 44, "Co 3d": 36, "Ge 4p": 11, "Ge 4s": 1, "the rest": 9}, "states_at_the_fermi_level_per_eV_per_atom_of_its_element": {"Co 3d": 0.14, "Ti 3d": 0.35, "Ge 4s": 0.006, "Ge 4p": 0.086}}, "structure": {"cell": {"a": 5.804}, "sites": [["Co", "8c", 0.25, 0.25, 0.25], ["Ti", "4a", 0, 0, 0], ["Ge", "4b", 0.5, 0.5, 0.5]], "relaxed_in": "r²SCAN", "starting_structure": "a calculated one from the Materials Project"}, "ground_state": {"method": "r²SCAN", "program": "our DFT code", "energy_above_hull_meV_per_atom": 0, "magnetic_order": "ferromagnetic"}, "notes_on_the_results": {"notes": ["Within 1.5 eV of the Fermi level the density of states, per eV and atom and averaged over about 0.1 eV, is highest (2.28) at +1.25 eV. Within 1.5 eV of the Fermi level it is lowest (0.13) at +0.40 eV."]}, "run_times": {"this_property": ["Our DFT code, r²SCAN single point with density of states (4 atoms, 11×11×11 k-mesh, 20×20×20 k-mesh for the density of states, spin-polarised): 40 s on 4 vCPUs (AMD EPYC)."]}}